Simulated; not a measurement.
{"formula": "AgSbS2", "space_group": "C2/c", "property": "point defect", "of": {"defect": "Sn on Sb's site"}, "method": {"name": "r²SCAN supercell at one k-point, searched from several starting structures in PBEsol, corrected for its size, and set against HSE06's band edges", "program": "VASP 6.6.1, with our DFT code for the band edges and the permittivity, and pydefect 0.10.1 for the correction", "known_error": "Twenty donors' levels were 0.15 eV from measured ones on average, but the seven deeper than 0.1 eV were 0.4 off and the worst 1.4; formation energies were 0.5 eV off for Schottky and Frenkel pairs, nearly all in halides, and a like calculation of neutral oxygen vacancies was 0.8 eV off."}, "notes": ["Charges from +1 to −1 were calculated, in a supercell of 80 atoms whose images lie 12.8 Å apart. There, at one mean-value k-point, away from Γ, VASP relaxed eight defect structures with PBEsol, and then, with r²SCAN, the best at each charge that the defect held. A relaxation stops, often at its first step in the second functional, once it is predicted to gain under 4 meV more in the first or 8 meV in the second, and that gain is counted. One that runs out of steps may have up to 50 meV left. The size correction (after Kumagai and Oba) uses a static permittivity of 11 to 21 by axis.", "Only the nearest neighbours are listed, so longer bonds may be left out.", "The remaining notes are on the crystal's structure and ground state.", "r²SCAN puts Cu's and Ag's filled d levels too high, so such a compound's gap is typically 0.6 to 1.1 eV too narrow, and can close."], "caution": "The crystal's structure or ground state is in some doubt; see the notes after the results.", "structure": {"cell": {"a": 12.796, "b": 4.627, "c": 13.274, "beta": 98.65}, "sites": [["Ag", "4a", 0, 0, 0], ["Ag", "4e", 0, 0.4918, 0.25], ["Sb", "8f", 0.2451, 0.0244, 0.8722], ["S", "8f", 0.1087, 0.3075, 0.4142], ["S", "8f", 0.1439, 0.1522, 0.699]], "relaxed_in": "r²SCAN", "starting_structure": "a measured one from the Crystallography Open Database"}, "values": {"host_band_gap_eV": 2.12, "stable_charges": [0, -1], "transition_levels": [{"charges": "0/-1", "above_valence_band_eV": 0.71, "below_conduction_band_eV": 1.41}], "formation_energy_with_fermi_level_at_valence_band_top_eV": {"+1": 1.26, "0": 0.69, "-1": 1.41}, "formation_energy_with_fermi_level_in_mid_gap_eV": 0.35, "growth_for_these_energies": {"favours_the_defect": "most", "chemical_potentials_from_elements_at_0_K_eV": {"Sn": -0.53, "Sb": -0.11}, "in_equilibrium_with": ["elemental Ag", "solid SnS₂ from the Materials Project"]}, "unpaired_electrons": {"0": 1, "-1": 0}, "capture_of_a_carrier": {"charge_before": 0, "captures": "electron", "zero_phonon_line_eV": 1.41, "relaxation_energy_eV": 0.27, "mean_phonon_energy_meV": 26, "huang_rhys_factor": 10.0, "classical_barrier_to_nonradiative_capture_eV": 1.22, "emission_peak_if_radiative_eV": 1.14, "emission_width_at_300_K_eV": 0.29}}, "ground_state": {"method": "r²SCAN", "program": "our DFT code", "energy_above_hull_meV_per_atom": 0, "magnetic_order": "none"}, "notes_on_the_results": {"notes": ["Aligned by the mean electrostatic potential, HSE06's valence-band top lies 0.39 eV below r²SCAN's, and its conduction-band bottom 0.14 eV above r²SCAN's, whose gap is 1.59 eV with the supercell's settings. These values leave out spin–orbit coupling, which narrows the ground state's gap by 0.03 eV. Unless it is said below, a deep level stays put while those edges move, so its depth changes by that edge's shift.", "At a charge of −1, it has 3 S at 2.58 to 2.68 Å, where Sb had 3 S at 2.45 to 2.53 Å. At a charge of 0, with one unpaired electron and 47% of the atoms' spin on one Sn and two S, it has 3 S at 2.49 to 2.61 Å, where Sb had 3 S at 2.45 to 2.53 Å.", "At a charge of +1 it or the atoms near it can rearrange, but the best such structure that was found misses being stable by 0.57 eV where it comes nearest: it has 5 S at 2.58 to 3.04 Å, where Sb had 3 S at 2.45 to 2.53 Å, and lies 0.9 Å off the site, and one S atom has moved 1.1 Å off its site.", "At a charge of 0 the defect can capture an electron from the conduction-band bottom, which frees 1.41 eV. The atoms then move, by 3.8 amu^½ Å in mass-weighted distance, and give 0.27 eV to phonons, so the emission peaks at 1.14 eV. Of that relaxation, 0.08 eV is the correction for the cell's size, mostly for the ions' polarisation beyond it. The motion and its forces are only those within the cell. By the forces that set off that motion, the phonons' mean energy is 26 meV, and so the Huang–Rhys factor is 10. That makes the band 0.20 eV wide at half its height in the cold, and 0.29 eV at 300 K. The two states' parabolas cross 1.2 eV up, which is the classical barrier to capture without light. Any error in HSE06's gap passes into these energies. Stiff modes rule the phonons' mean energy, so the Huang–Rhys factor is a lower bound. In our tests in GaN, this method's emission peaks were 0.15 to 0.9 eV too low.", "With the Fermi level less than 0.71 eV below the conduction-band bottom its energy is below zero, so it would form until it had pushed the Fermi level back.", "The remaining notes are on the crystal's structure and ground state.", "Learned potentials relaxed some other structures of this formula and put them higher, and DFT didn't calculate them, so one may still be lower."]}, "run_times": {"this_property": ["Our DFT code, r²SCAN single point (16 atoms, 30 k-points): 12 s on 4 vCPUs (AMD EPYC).", "Our DFT code, HSE06 single point with band energies (16 atoms, 30 k-points, bands at 4 k-points): 2.3 min on 16 vCPUs (AMD EPYC).", "Our DFT code, r²SCAN single point with band energies (16 atoms, 60 k-points, bands at 4 k-points): 20 s on 4 vCPUs (AMD EPYC).", "Our DFT code, r²SCAN DFPT Γ-point phonons, permittivity and Born charges with their ground state (16 atoms, 40 k-points, further k-points of its own for the field's response): 3.3 min on 16 vCPUs (AMD EPYC).", "pydefect, finite-size charge corrections, 15 runs: 2 to 4 s each on 4 vCPUs, summing to 36 s.", "Its runs, timed or not, include those on the perfect crystal, and any on an element, but not those behind its hull of competing phases."]}}